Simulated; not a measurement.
{"formula": "Ba4Zn", "space_group": "I4/mmm", "property": "Bader charges", "method": {"name": "r²SCAN, with Bader's analysis of the density", "program": "our DFT code", "known_error": "In our tests on over 100 crystals, our DFT code's and VASP's mean charges of an element differed by 0.01 e in the median, and by about 0.3 e at most, in perchlorates, where our DFT code's match a calculation with all the electrons."}, "notes": ["Sites are numbered by element in the order of the structure's list, and are given only where an element's atoms differ by 0.05 e or more.", "A Bader charge is not an oxidation state: in a salt it's usually smaller, and in an alloy it also counts how the atoms share the space.", "Our own script averages the atoms' charges, and gives any maximum of the density on a bond between two like atoms of a non-metal or metalloid to those atoms.", "Electrons between the atoms, as in an electride, count as an atom's unless the density has a maximum there.", "The remaining notes are on the crystal's structure and ground state.", "r²SCAN can give a metal moments that are too large, or that the real one lacks, and can choose the wrong order."], "caution": "The crystal's structure or ground state is in some doubt; see the notes after the results.", "structure": {"cell": {"a": 4.232, "c": 29.337}, "sites": [["Ba", "4e", 0, 0, 0.1901], ["Ba", "4e", 0, 0, 0.4352], ["Zn", "2a", 0, 0, 0]], "relaxed_in": "r²SCAN", "starting_structure": "a calculated one from the Alexandria database"}, "values": {"mean_charges_e": {"Ba": 0.36, "Zn": -1.45}, "charges_of_unlike_sites_e": {"Ba1": -0.02, "Ba2": 0.75}, "mean_basin_volumes_Å3": {"Ba": 54.2, "Zn": 45.8}}, "ground_state": {"method": "r²SCAN", "program": "our DFT code", "energy_above_hull_meV_per_atom": 7, "magnetic_order": "antiferromagnetic"}, "notes_on_the_results": {"notes": ["The remaining notes are on the crystal's structure and ground state.", "In its magnetic order, a distortion strains the crystal by up to 0.7% and shifts atoms by up to 0.04 Å, which is averaged out in the structure that is given."]}, "run_times": {"this_property": ["Our DFT code, r²SCAN single point with Bader charges, 2 runs (10 atoms, 196 k-points, spin-polarised): 5.3 to 5.4 min each on 16 vCPUs (AMD EPYC)."]}}